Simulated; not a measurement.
{"formula": "Y10Ga3Si3", "space_group": "P-62m", "property": "magnetic ground state among collinear orders", "method": {"name": "r²SCAN", "program": "dft", "known_error": "On metals with no moment on V to Ni or in an f shell in our tests, it told rightly whether a magnet has a net moment or is an antiferromagnet in 4 of 7, gave moments to 7 of 18 that have no magnetic order, and made weak magnets' moments several times too large. Its competing phases and elements may have used any of our builds. Put on one zero, their energies agreed within 0.13 meV per atom in nine of ten, but about one magnetic run in fifty ended in another state."}, "notes": ["The moments are spins alone, and a site's is that within a sphere whose radius is about 0.4 of its atom's shortest bond.", "A label such as Y1 counts that element's sites, in the structure's order.", "The polarisation is averaged over about 0.1 eV."], "caution": "Some of these results are doubtful; see the notes after them.", "values": {"magnetic_order": "ferrimagnetic", "kind_of_order_is_decided_in_this_method": false, "net_moment_μB_per_formula_unit": 0.28, "magnetisation_T": 0.008, "site_moments_μB": {"Y1": -0.04, "Y2": 0.05}, "spin_polarisation_at_fermi_level_percent": 11, "list_of_orders": [{"order": "weak moments", "energy_meV_per_magnetic_atom": 0}, {"order": "no moments", "energy_meV_per_magnetic_atom": 3.3}]}, "structure": {"cell": {"a": 8.502, "c": 6.554}, "sites": [["Y", "3f", 0.2442, 0, 0], ["Y", "3g", 0.7541, 0, 0.5], ["Y", "4h", "1/3", "2/3", 0.2482], ["Ga", "3f", 0.6014, 0, 0], ["Si", "3g", 0.395, 0, 0.5]], "relaxed_in": "r²SCAN", "starting_structure": "a calculated one, made by putting other elements into a structure from the Materials Project or the Crystallography Open Database and relaxing it with the learned potential PET-OMat"}, "ground_state": {"method": "r²SCAN", "program": "dft", "energy_above_hull_meV_per_atom": 10}, "notes_on_the_results": {"notes": ["By their coarse meshes of k-points, the list's energies can be several meV off.", "The magnetic order is undecided, since the lowest states are too close to rank with confidence. The values are for one of them. Spins are parallel out to 3.62 Å, and opposed in all of the Y1–Y2 pairs at 3.88 Å and in all at 5.30 Å. DFT often gives a metal weak moments that the real one lacks, so this one's may not be real.", "This is the lowest state found from eight collinear starts. The list's distances and energies, per magnetic atom, are from rougher runs with fewer k-points, on the structure relaxed from parallel spins. With the full k-points, and relaxed only where that promised a gain, the best other state whose large spins aren't parallel, which has no moments, lies 2.6 meV per magnetic atom higher. The atoms that count as magnetic here are 3/5 of the Y."]}}